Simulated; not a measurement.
{"formula": "Te", "space_group": "R-3m", "property": "optical response and colour of a metal", "method": {"name": "r²SCAN+rVV10", "program": "dft", "known_error": "In our tests on 21 metals, its reflectance near 633 nm missed the measured one by 4 percentage points in the median, but by 19 to 28 in copper, TiN and AuAl₂, and in an earlier test by 38 in VN."}, "notes": ["The spectrum is that of independent particles, without local fields or spin–orbit coupling. The free electrons' damping isn't calculated, but taken as 0.1 eV. The transitions between bands are smeared by 0.1 eV, and their lifetimes, which would smooth peaks and dips, are left out.", "A reflectance is a flat surface's at normal incidence, and the colour is that of its mirror reflection in daylight. They and ε are means over polarisations. The film is free-standing and has that mean ε, and the sunlight is AM1.5G. The sphere is far smaller than the wavelength, and a value for a range is a mean over photon energy.", "The lowest plasmon is taken as the first energy at which ε₁ rises through zero with an ε₂ under 2, or under 5 if that zero is sharp. The strongest peak of energy loss can lie far higher."], "values": {"unscreened_plasma_energy_of_free_electrons_eV": 10.98, "least_unscreened_plasma_energy_over_polarisations_eV": 10.6, "polarisation_of_plasmon_and_onset": "none, as they are those of the mean ε", "lowest_plasmon_eV": 5.45, "interband_onset_eV": null, "reflectance_percent": {"450 nm": 97, "550 nm": 97, "633 nm": 98, "650 nm": 98}, "permittivity_at_633_nm": {"ε1": -32, "ε2": 2.4}, "interband_ε2": {"0.5 eV": 65, "0.75 eV": 18, "1 eV": 6.2, "1.25 eV": 3.0, "1.5 eV": 1.7, "2 eV": 0.71, "3 eV": 0.2, "5 eV": 0.1}, "plasmonic_quality_−ε1/ε2_at_633_nm": 14, "colour_CIELAB": {"L*": 99, "a*": 0, "b*": 0, "C*": 0}, "sunlight_absorbed_by_an_opaque_piece_percent": 3, "daylight_through_a_10_nm_film_percent": 29, "width_of_hyperbolic_range_eV": 0.03, "absorption_of_a_small_sphere_in_water_um2_per_um3": {"400 to 700 nm": 1.5, "700 to 1350 nm": 0.24}, "mean_interband_ε2_from_800_to_2500_nm": 14}, "structure": {"cell": {"a": 4.53, "c": 5.378}, "sites": [["Te", "3a", 0, 0, 0]], "relaxed_in": "r²SCAN+rVV10", "starting_structure": "a calculated one from the Open Quantum Materials Database"}, "ground_state": {"method": "r²SCAN+rVV10", "program": "dft", "energy_above_hull_meV_per_atom": 67, "magnetic_order": "none"}, "notes_on_the_results": {"notes": ["The free electrons' plasma energy is 10.98 eV (11.2 across c and 10.6 along c). With the transitions between bands, the lowest plasmon lies at 5.45 eV, where the mean ε₁ rises through zero and ε₂, with the free electrons' part, is 0.22. By axis, the lowest plasmons are: 5.52 eV across c and 5.33 eV along c.", "Up to 8 eV, the mean ε₂ of the transitions between bands has a local peak of 9.2 at 7.2 eV. It is already over 1 at 0.3 eV, the lowest energy that is looked at, so no onset is given. But it falls under 1 higher up. Counting only energies below 5 eV, it stays there longest from 1.79 eV, and that stretch ends at 6.54 eV. A clear window, in which it stays under 1 just above the plasmon, is looked for only where the plasmon lies under 5 eV.", "Between 0.5 and 5 eV, a small sphere of it in water absorbs with its most prominent peak at 4.40 eV, where its cross-section for each volume is 1462 μm² per μm³ and ε is −3.5 + 0.23i for the polarisation that absorbs most. The sphere's plasmon needs ε₁ near −3.5 and a small ε₂.", "From 7.20 eV to 7.40 eV, ε₁ is negative for one polarisation and positive for another, and that is the widest of several such stretches. But to count as hyperbolic it has to be larger in size than ε₂ in both, and no such range is 0.05 eV wide. Within that stretch it comes nearest at 7.32 eV, where ε is 1.2 + 8.9i across c and −1.2 + 9.0i along c.", "The remaining notes are on the crystal's structure and ground state.", "The crystal lies 67 meV per atom above another structure of this formula, a measured one (COD 9008580) in space group P3_221, whose strongest bonds, judged by their lengths, form chains."]}, "run_times": {"this_property": ["r²SCAN+rVV10 single point with independent-particle optics (1 atom, 2,048 k-points, 19 bands, k·p interpolation between the k-points): 19 s on 4 vCPUs (AMD EPYC)."]}}